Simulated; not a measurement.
{"formula": "LaFeRuP2", "space_group": "I-4m2", "property": "Bader charges", "method": {"name": "r²SCAN, with Bader's analysis of the density", "program": "our DFT code", "known_error": "In our tests on over 100 crystals, our DFT code's and VASP's mean charges of an element differed by 0.01 e in the median, and by about 0.3 e at most, in perchlorates, where our DFT code's match a calculation with all the electrons."}, "notes": ["A Bader charge is not an oxidation state: in a salt it's usually smaller, and in an alloy it also counts how the atoms share the space.", "Our own script averages the atoms' charges, and gives any maximum of the density on a bond between two like atoms of a non-metal or metalloid to those atoms.", "Electrons between the atoms, as in an electride, count as an atom's unless the density has a maximum there.", "The remaining notes are on the crystal's structure and ground state.", "r²SCAN puts the magnetic metals Cr, Fe and Co too low in energy beside many of their compounds, so one that has been made can seem unstable, most of all where that element is among its competing phases.", "r²SCAN can give a metal moments that are too large, or that the real one lacks, and can choose the wrong order."], "values": {"mean_charges_e": {"La": 1.56, "Fe": 0.27, "Ru": -0.26, "P": -0.78}, "mean_basin_volumes_Å3": {"La": 21.4, "Fe": 11.4, "Ru": 16.1, "P": 18.0}}, "structure": {"cell": {"a": 3.911, "c": 11.102}, "sites": [["La", "2a", 0, 0, 0], ["Fe", "2c", 0, 0.5, 0.25], ["Ru", "2d", 0, 0.5, 0.75], ["P", "4e", 0, 0, 0.3528]], "relaxed_in": "r²SCAN", "starting_structure": "a calculated one from the Alexandria database"}, "ground_state": {"method": "r²SCAN", "program": "our DFT code", "energy_above_hull_meV_per_atom": 59, "magnetic_order": "antiferromagnetic"}, "run_times": {"this_property": ["Our DFT code, r²SCAN single point with Bader charges (10 atoms, 540 k-points, spin-polarised): 96 s on 16 vCPUs (AMD EPYC)."]}}